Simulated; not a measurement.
{"material": "amorphous Y₃₉Hf₃₁Al₃₀ oxide", "nominal_atomic_percent": {"Al": 11.3, "Hf": 11.68, "O": 62.34, "Y": 14.69}, "how_its_cells_were_made": "The learned potential PET-MAD-S 1.6 cooled 6 melts of about 100 atoms (starting temperature 3900 to 4500 K) at 86 to 99 K/ps, with its pressure corrected to DFT's, to 45% of their starting temperature, and then to 300 K in a few ps. VASP, in r²SCAN+rVV10 without spin, then relaxed each glass's atoms and volume at 0 K. Springs kept the hot anions from pairing. So fast a quench leaves more disorder than a real glass has, and the composition may really crystallise or unmix.", "cell": "Number 4 of 6. One cell's values scatter about the glass's.", "atoms_in_the_cell": {"Al": 11, "Hf": 12, "O": 63, "Y": 15}, "structure": {"method": "A learned potential's quench, last relaxed in r²SCAN+rVV10 by our DFT code.", "cubic_cell_side_angstrom": 10.831, "positions_angstrom": {"Al": [[7.28, 10.42, 9.3], [5.34, 4.13, 3.39], [7.35, 4.85, 4.74], [10.4, 8.95, 4.02], [7.99, 6.89, 2.81], [1.53, 10.81, 8.03], [7.22, 2.02, 0.32], [2.71, 2.95, 3.12], [8.4, 6.65, 10.46], [10.4, 10.34, 6.34], [4.59, 3.96, 9.07]], "Hf": [[10.75, 7.07, 1.73], [10.6, 5.17, 8.13], [7.35, 10.57, 5.63], [2.95, 6.47, 3.43], [8.69, 10.28, 1.9], [9.29, 4.09, 1.95], [2.7, 8.81, 1.14], [7.44, 4.39, 8.13], [5.3, 8.77, 3.73], [4.98, 9.55, 7.52], [5.94, 8.75, 0.41], [5.34, 2.31, 5.99]], "O": [[7.14, 10.03, 3.62], [0.81, 1.0, 6.72], [9.75, 7.7, 10.8], [8.37, 3.32, 0.3], [10.16, 10.6, 3.25], [9.26, 3.37, 8.22], [10.8, 2.81, 1.19], [8.81, 5.9, 8.89], [5.78, 0.48, 6.87], [8.19, 4.21, 6.1], [10.26, 6.55, 6.47], [9.02, 0.62, 6.4], [1.17, 0.86, 9.47], [4.28, 7.6, 0.31], [6.75, 7.2, 10.21], [7.98, 5.88, 1.2], [0.24, 9.54, 7.84], [5.62, 4.36, 5.13], [7.76, 1.18, 1.83], [3.4, 2.15, 6.1], [1.12, 6.6, 8.5], [0.49, 4.04, 6.54], [5.07, 9.99, 1.72], [9.15, 8.31, 2.68], [9.56, 5.86, 3.07], [9.21, 9.14, 5.46], [3.07, 10.32, 7.32], [6.06, 8.83, 5.83], [2.68, 2.57, 1.4], [2.36, 6.22, 5.38], [3.89, 7.79, 7.56], [4.53, 10.58, 4.39], [0.71, 8.97, 1.44], [3.56, 4.84, 7.85], [10.57, 5.28, 0.81], [6.62, 6.05, 7.28], [7.52, 9.47, 7.82], [5.55, 2.06, 0.83], [0.62, 7.42, 3.76], [7.73, 9.69, 0.08], [5.8, 3.27, 7.62], [1.72, 1.69, 3.79], [9.99, 0.21, 0.49], [2.19, 8.81, 9.96], [2.54, 10.76, 1.22], [7.08, 4.21, 3.06], [9.85, 3.45, 3.89], [4.43, 2.65, 3.6], [0.85, 9.59, 5.25], [3.3, 8.46, 3.07], [5.46, 10.0, 9.49], [4.38, 5.22, 2.47], [3.74, 4.95, 10.43], [7.72, 1.23, 9.64], [6.2, 4.39, 9.76], [7.58, 6.58, 4.55], [0.83, 3.88, 9.36], [1.97, 6.65, 1.44], [3.68, 2.45, 9.15], [1.91, 4.54, 3.25], [6.44, 7.72, 2.21], [6.88, 1.59, 4.83], [4.7, 6.96, 4.39]], "Y": [[0.21, 5.27, 4.64], [5.64, 5.65, 0.66], [8.12, 7.49, 6.62], [1.34, 7.74, 6.61], [2.14, 2.98, 7.69], [3.77, 1.2, 0.0], [9.68, 2.61, 5.92], [10.04, 2.2, 10.0], [0.09, 9.4, 10.15], [0.78, 0.93, 1.96], [4.62, 6.05, 6.36], [5.8, 0.97, 2.87], [3.09, 6.81, 9.37], [1.73, 4.37, 0.61], [2.56, 0.31, 5.15]]}}, "density": {"method": "The volume that VASP's r²SCAN+rVV10 gave after the learned potential's quench.", "known_error": "It was 4% from the measured density (root mean square) in 45 oxide glasses and dense films.", "g_per_cm3": 6.25}, "thermal_conductivity": {"method": "Calculated by the harmonic theory of Allen and Feldman, in r²SCAN+rVV10 without spin, by our plane-wave PAW DFT code. That relaxed the cell's atoms again at its volume, to 0.003 eV/Å, and found its force constants by perturbation theory, at 500 eV and Γ. They were interpolated to 4×4×4 wavevectors, with the long-ranged forces of the Born charges. A mode's diffusivity sums its couplings to the others by the heat flux, and we gave that sum's delta function a Gaussian's standard deviation of 1.2 meV, which is four spacings of the lower half of the modes. The modes have Bose–Einstein statistics, and the structure is frozen at every temperature. Anharmonicity, the long free paths of sound waves, any electrons' heat and a film's interfaces are left out.", "known_error": "It usually reads low, and it failed its check on films. For about 55 bulk oxide glasses at room temperature, it gave a median 0.8 of the measured value, and 0.65 to 1.1 for eight in ten. About a quarter of those were measured as diffusivities, which we multiplied by our own heat capacities. For 19 oxide and nitride films the median was 0.8 too, but that range was 0.5 to 1.6, and it predicted the changes between one laboratory's films no better than assuming none. In–Zn and In–Ga–Zn oxides read 0.45 to 0.75, and no oxide of Hf or Zr could be checked. Other temperatures are nearly unchecked, and the cold values can be much lower still, as Si₃N₄'s was at 100 K.", "at_300_k_w_per_m_k": 0.838, "along_x_y_and_z_at_300_k_w_per_m_k": [0.859, 0.826, 0.828], "by_temperature_w_per_m_k": {"100 K": 0.4, "150 K": 0.561, "200 K": 0.684, "250 K": 0.773, "300 K": 0.838, "400 K": 0.919, "500 K": 0.964, "600 K": 0.991}}, "dielectric_response": {"method": "Perturbation theory in r²SCAN+rVV10 by our DFT code, on a shifted 2×2×2 mesh, with the ions' part from the harmonic modes at Γ. One soft mode can dominate that part in a cell.", "known_error": "These weren't themselves checked against measurements. In 356 oxide cells both constants were a median 2% above those of a method in VASP, whose static constant erred by about 25% against measured oxides. That one was 1.6 to 1.8 times too high for five of nine films with much La or Zr, and only 0.4 to 0.6 of the four highest measured constants, those of Nb₂O₅, SrTa₂O₆, LaLuO₃ and a bismuth borate.", "electronic_dielectric_constant": 3.78, "static_dielectric_constant": 18.9, "mean_born_charges_e": {"Al": 2.82, "Hf": 4.67, "O": -2.28, "Y": 3.78}}, "run_times": ["r²SCAN+rVV10 relaxation, perturbation theory with a field and Allen–Feldman sums in our DFT code (101 atoms): 682 s on 16 vCPUs (AMD EPYC)."]}